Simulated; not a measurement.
{"formula": "Pt3Ge", "space_group": "Imma", "property": "relaxed structure and formation energy", "method": {"name": "r²SCAN", "program": "our DFT code", "known_error": "On alloys and other crystals with few anions or none in our tests, it missed measured formation enthalpies by 0.05 eV per atom and volumes by 1.5% on average. Its competing phases and elements may have used one too. Put on one zero, their energies agreed within 0.13 meV per atom in nine of ten, but about one magnetic run in fifty ended in another state."}, "notes": ["A learned potential took the relaxation's first steps, and DFT finished it. No distortion of lower symmetry was looked for, except any that an order of spins or orbitals brings, so the crystal may be unstable against one.", "The values with spin–orbit coupling rest on a further run, with no atom moved. All the others leave it out. In our tests on six compounds, our DFT code and VASP differed by 0.01 eV per atom on average in the coupling's effect on the formation energy.", "The hull is built from a list of measured and predicted phases of these elements, in the same method. Most of those were relaxed by a learned potential and then loosely by DFT, which in a few left the potential's cell as it was.", "In our tests the cohesive energies of 22 transition metals missed by 0.4 eV per atom on average, and a compound carries its elements' errors in proportion.", "The states at the Fermi level are averaged over about 0.1 eV.", "A label such as Pt1 counts that element's sites, in the structure's order.", "The formation energy is relative to fcc Pt and diamond Ge."], "structure": {"cell": {"a": 5.638, "b": 8.014, "c": 5.436}, "sites": [["Pt", "4e", 0, 0.25, 0.0881], ["Pt", "8g", 0.25, 0.5348, 0.25], ["Ge", "4e", 0, 0.25, 0.534]], "relaxed_in": "r²SCAN", "before_relaxation": {"source": "a guess, made by putting other elements into another crystal's structure, and relaxing or resizing it with learned potentials", "space_group": "Imma", "cell": {"a": 5.622, "b": 8.003, "c": 5.49}, "sites": [["Pt", "4e", 0, 0.25, 0.0925], ["Pt", "8g", 0.25, 0.5376, 0.25], ["Ge", "4e", 0, 0.25, 0.5324]]}}, "values": {"formation_energy_eV_per_atom": -0.312, "energy_above_hull_meV_per_atom": 9, "cohesive_energy_eV_per_atom": 5.54, "band_gap_eV": 0.0, "states_at_fermi_level_per_eV_per_atom": 0.19, "unenhanced_sommerfeld_coefficient_mJ_per_K2_per_mol_of_atoms": 0.44, "density_g_per_cm3": 17.79, "volume_Å3_per_atom": 15.35, "magnetic_order": "none", "formation_energy_with_spin_orbit_eV_per_atom": -0.276, "band_gap_with_spin_orbit_eV": 0.0, "states_at_fermi_level_with_spin_orbit_per_eV_per_atom": 0.17, "dimensions_of_bonding": 3, "is_polar": false, "nearest_neighbours_Å": {"Pt–Ge": 2.42}, "neighbours": {"Pt1": "4 Ge (1 at 2.42, 2 at 2.90 and 1 at 3.01 Å) and 8 Pt (4 at 2.82 and 4 at 2.89 Å)", "Pt2": "4 Ge (2 at 2.52 and 2 at 3.09 Å) and 8 Pt (2 at 2.77, 4 at 2.82 and 2 at 2.89 Å)", "Ge": "12 Pt (5 at 2.42 to 2.52 and 7 at 2.90 to 3.09 Å) [distorted cuboctahedron]"}, "shortest_distances_of_other_pairs_Å": {"Ge–Ge": 3.67}, "lowest_mixture_of_other_formulas": [{"formula": "Pt2Ge", "space_group": "I4/mmm", "share_of_atoms": 0.75, "formation_energy_eV_per_atom": -0.428, "structure_is_by_analogy": true}, {"formula": "Pt", "share_of_atoms": 0.25}], "energy_above_that_mixture_meV_per_atom": 9}, "notes_on_the_results": {"notes": ["Another structure of this formula, one built by analogy with a form of Pt₃Si, in space group C2/m, lies 6 meV per atom below the crystal. That structure has a formation energy of −0.318 eV per atom and 15.4 Å³ per atom, and is listed with 8 atoms in its primitive cell. On its own mesh of k-points, that structure's gap is zero in r²SCAN.", "Another structure of this formula, one from the Materials Project in space group I4/mcm, lies 4 meV per atom above the crystal, which counts as a tie, and has nearly the same volume.", "No lower state came from starting with parallel spins.", "It has no gap, as the valence and conduction bands overlap, by at least 0.37 eV.", "With spin–orbit coupling it has no gap, as the valence and conduction bands overlap by at least 0.29 eV. Without it there is none, as they overlap by at least 0.37 eV. The two overlaps come from different k-points, so a change in them needn't all be the coupling's."]}, "run_times": {"relaxation_and_ground_state": ["The learned potential PET-MAD, first guess at the structure, which DFT may not use (8 atoms): 13 s on 4 vCPUs (Intel Xeon).", "Our DFT code, r²SCAN single point, 5 runs (8 atoms): from 10 s (300 k-points, light settings) to 21 s (9×9×9 k-mesh) on 4 vCPUs (AMD EPYC), summing to 72 s.", "Our DFT code, r²SCAN relaxation (8 atoms, 300 k-points, 5 steps): 9 s on 16 vCPUs (AMD EPYC).", "Our DFT code, r²SCAN single point with band energies, 2 runs (8 atoms, 7×7×7 k-mesh): 13 s (bands at 254 k-points) and 18 s (bands at 1,030 k-points) on 16 vCPUs (AMD EPYC).", "Our DFT code, r²SCAN single point with band energies, 2 runs (8 atoms, 7×7×7 k-mesh): 15 s (bands at 46 k-points) and 15 s (bands at 15 k-points) on 4 vCPUs (AMD EPYC).", "Our DFT code, r²SCAN single point with density of states (8 atoms, 180 k-points, 1,440-point k-mesh for the density of states): 11 s on 16 vCPUs (AMD EPYC).", "Our DFT code, r²SCAN+SOC single point with density of states (8 atoms, 180 k-points, 1,440-point k-mesh for the density of states): 27 s on 16 vCPUs (AMD EPYC).", "Our DFT code, r²SCAN+SOC single point with band energies (8 atoms, 180 k-points, bands at 12 k-points): 10 s on 16 vCPUs (AMD EPYC).", "Together these used 31 vCPU-minutes."]}}